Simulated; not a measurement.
{"formula": "CsNaCeS3", "space_group": "P2_1/m", "property": "band gap", "method": {"name": "HSE06, without phonons or spin–orbit coupling, but for the values that name the coupling", "program": "dft", "known_error": "In our three tests on gaps that end in an empty f level, HSE06 without spin–orbit coupling lay 0 to 1.1 eV above the measured optical gap."}, "notes": ["Coordinates of k are in the reciprocal axes of the conventional cell.", "The remaining notes are on the crystal's structure and ground state.", "r²SCAN leaves the 4f electron of trivalent Ce at the Fermi level, which can make an insulator a metal. A partly filled 4f shell has several states in r²SCAN, and a calculation can end in one that is up to 0.1 eV per atom above the lowest."], "caution": "The crystal's structure or ground state is in some doubt; see the notes after the results.", "values": {"band_gap_eV": 2.25, "gap_type": "indirect", "valence_top_at": "Γ", "conduction_bottom_at": "zone-boundary point k = (0.5, 0.5, −0.5)", "least_direct_gap_eV": 2.37, "least_direct_gap_at": "Γ", "band_gap_with_spin_orbit_eV": 2.16}, "structure": {"cell": {"a": 8.949, "b": 4.278, "c": 9.901, "beta": 107.49}, "sites": [["Cs", "2e", 0.2351, 0.25, 0.2668], ["Na", "2e", 0.0689, 0.25, 0.6032], ["Ce", "2e", 0.6807, 0.25, 0.1444], ["S", "2e", 0.1358, 0.25, 0.8829], ["S", "2e", 0.5234, 0.25, 0.8595], ["S", "2e", 0.7681, 0.25, 0.4256]], "relaxed_in": "r²SCAN+rVV10", "starting_structure": "a calculated one from the Alexandria database"}, "ground_state": {"method": "r²SCAN+rVV10", "program": "dft", "energy_above_hull_meV_per_atom": 104, "band_gap_eV": 1.34, "magnetic_order": "none"}, "notes_on_the_results": {"notes": ["The gap with spin–orbit coupling is HSE06's, less the 0.09 eV that the coupling takes from the gap in r²SCAN on this structure.", "The remaining notes are on the crystal's structure and ground state.", "Its Ce comes out tetravalent, with no moment, which is doubtful in a compound without N, O, F or Cl: in our tests Ce was trivalent in all 30 such compounds that had a gap and a measured structure, though most of their formulas ask for that. So the real crystal, if it exists, may have moments on Ce, and then a narrower gap or none, whatever the method's usual error."]}, "run_times": {"this_property": ["HSE06 single point with band energies (12 atoms, 48 k-points, bands at 4 k-points): 2.6 min on 16 vCPUs (Intel Xeon).", "r²SCAN single point, 2 runs (12 atoms): 10 s (24 k-points) and 32 s (120 k-points) on 4 vCPUs (Intel Xeon).", "r²SCAN single point with band energies (12 atoms, 24 k-points, bands at 84 k-points): 6 s on 16 vCPUs (Intel Xeon).", "r²SCAN single point with band energies (12 atoms, 24 k-points, bands at 5 k-points): 11 s on 4 vCPUs (Intel Xeon).", "r²SCAN+SOC single point with band energies (12 atoms, 24 k-points, with a search for the band edges over many further k-points): 13 s on 16 vCPUs (Intel Xeon).", "Together these used 50 vCPU-minutes.", "Of these, the runs added for a study of the band edges with spin–orbit coupling (methods run: r²SCAN, r²SCAN+SOC) used 8.6 vCPU-minutes.", "A calculation may also rest on runs that weren't added for it."]}}